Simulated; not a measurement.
{"formula": "Ti4ZnAl11", "space_group": "P4mm", "property": "electric field gradients and quadrupole couplings", "method": {"name": "r²SCAN", "program": "dft", "known_error": "In our tests on 74 crystals, 83 quadrupole couplings of various elements lay typically 10% from the measured ones, and within 25% four times in five, though small ones can be far off."}, "notes": ["The gradients are for atoms at rest. Vzz is the tensor's principal value of largest size. A coupling is the size of eQVzz/h, for the isotope's tabulated quadrupole moment Q (Stone, IAEA, INDC(NDS)-0833, 2021). A site's number counts its element's sites in the structure's order."], "caution": "Some of these results are doubtful; see the notes after them.", "structure": {"cell": {"a": 3.883, "c": 16.435}, "sites": [["Ti", "1a", 0, 0, 0], ["Ti", "1a", 0, 0, 0.2374], ["Ti", "1b", 0.5, 0.5, 0.5016], ["Ti", "1b", 0.5, 0.5, 0.7373], ["Zn", "1a", 0, 0, 0.7416], ["Al", "1a", 0, 0, 0.4949], ["Al", "1b", 0.5, 0.5, 0.2438], ["Al", "1b", 0.5, 0.5, 0.9899], ["Al", "2c", 0.5, 0, 0.118], ["Al", "2c", 0.5, 0, 0.3695], ["Al", "2c", 0.5, 0, 0.6211], ["Al", "2c", 0.5, 0, 0.8654]], "relaxed_in": "r²SCAN", "starting_structure": "a calculated one from the Materials Project"}, "values": {"sites": {"Ti1": {"Vzz_1e21_V_per_m2": -1.25, "asymmetry": 0.0, "isotope": "49Ti", "quadrupole_coupling_size_MHz": 7.49, "highest_NQR_line_MHz": 1.6}, "Ti2": {"Vzz_1e21_V_per_m2": -1.22, "asymmetry": 0.0, "isotope": "49Ti", "quadrupole_coupling_size_MHz": 7.26, "highest_NQR_line_MHz": 1.56}, "Ti3": {"Vzz_1e21_V_per_m2": -1.37, "asymmetry": 0.0, "isotope": "49Ti", "quadrupole_coupling_size_MHz": 8.16, "highest_NQR_line_MHz": 1.75}, "Ti4": {"Vzz_1e21_V_per_m2": -1.09, "asymmetry": 0.0, "isotope": "49Ti", "quadrupole_coupling_size_MHz": 6.49, "highest_NQR_line_MHz": 1.39}, "Zn": {"Vzz_1e21_V_per_m2": 4.61, "asymmetry": 0.0, "isotope": "67Zn", "quadrupole_coupling_size_MHz": 13.6, "highest_NQR_line_MHz": 4.08}, "Al1": {"Vzz_1e21_V_per_m2": 2.49, "asymmetry": 0.0, "Vzz_axis": "along c", "isotope": "27Al", "quadrupole_coupling_size_MHz": 8.84, "highest_NQR_line_MHz": 2.65}, "Al2": {"Vzz_1e21_V_per_m2": 2.57, "asymmetry": 0.0, "Vzz_axis": "along c", "isotope": "27Al", "quadrupole_coupling_size_MHz": 9.11, "highest_NQR_line_MHz": 2.73}, "Al3": {"Vzz_1e21_V_per_m2": 2.75, "asymmetry": 0.0, "Vzz_axis": "along c", "isotope": "27Al", "quadrupole_coupling_size_MHz": 9.74, "highest_NQR_line_MHz": 2.92}, "Al4": {"Vzz_1e21_V_per_m2": 2.25, "asymmetry": 0.04, "Vzz_axis": "at right angles to c", "isotope": "27Al", "quadrupole_coupling_size_MHz": 7.96, "highest_NQR_line_MHz": 2.39}, "Al5": {"Vzz_1e21_V_per_m2": -0.83, "asymmetry": 0.01, "Vzz_axis": "along c", "isotope": "27Al", "quadrupole_coupling_size_MHz": 2.94, "highest_NQR_line_MHz": 0.882}, "Al6": {"Vzz_1e21_V_per_m2": 2.5, "asymmetry": 0.05, "Vzz_axis": "at right angles to c", "isotope": "27Al", "quadrupole_coupling_size_MHz": 8.87, "highest_NQR_line_MHz": 2.66}, "Al7": {"Vzz_1e21_V_per_m2": -0.85, "asymmetry": 0.69, "Vzz_axis": "along c", "isotope": "27Al", "quadrupole_coupling_size_MHz": 3.02, "highest_NQR_line_MHz": 0.841}}}, "ground_state": {"method": "r²SCAN", "program": "dft", "energy_above_hull_meV_per_atom": 15, "magnetic_order": "none"}, "notes_on_the_results": {"notes": ["By Löwdin's projections, Al2's p orbital along the axis of Vzz holds 0.62 electrons, and the two across it 0.79 each on average; Al3's p orbital along the axis of Vzz holds 0.60 electrons, and the two across it 0.79 each on average; Al6's p orbital along the axis of Vzz holds 0.71 electrons, and the two across it 0.88 each on average. These counts move charge from anions to cations, so they compare only between sites with like neighbours, and to about 0.03 electron. In our tests an imbalance of under 0.2 electron followed the gradient poorly.", "At Ti1, Ti2, Ti3, Ti4 and Zn, a coarser mesh of k-points may change the gradient by up to a quarter, or by 0.04 × 10²¹ V/m² where it is small."]}, "run_times": {"this_property": ["r²SCAN single point with electric field gradients, 2 runs (16 atoms): 10 s (507 k-points) and 16 s (768 k-points) on 16 vCPUs (AMD EPYC).", "r²SCAN single point (16 atoms, 507 k-points): 14 s on 16 vCPUs (AMD EPYC).", "Together these used 11 vCPU-minutes."]}}